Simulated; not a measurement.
{"formula": "V2Pd3Pt", "space_group": "Pmm2", "property": "magnetic moments under pressure", "method": {"name": "r²SCAN, from cells of slightly less and more volume with the shape and atoms relaxed, at 0 K", "program": "dft", "known_error": "In our tests of r²SCAN on three strongly magnetic metals, the net moment's fall with pressure was within 12% of the measured one in two of them, but three times too small in YFe₂, and in 29 crystals whose d ln m/d ln V was 1 or more, another meta-GGA found no magnetic order in half, and typically differed by a factor of two in the rest."}, "notes": ["r²SCAN can give V, Cr or Mn moments that are too large, or that the real metal lacks, and may then make it far too soft. In one test, on ten metals in which a third or more of the atoms were of those elements and had at least 1 μB, three bulk moduli were 24 to 43% below the measured ones, and the rest within 18%.", "The values leave out spin–orbit coupling.", "The remaining notes are on the crystal's structure and ground state.", "r²SCAN can give a metal moments that are too large, or that the real one lacks, and can choose the wrong order."], "caution": "The crystal's structure or ground state is in some doubt; see the notes after the results.", "values": {"log_moment_slope_with_log_volume": 2.91, "hydrostatic_bulk_modulus_GPa": 191}, "structure": {"cell": {"a": 2.739, "b": 3.812, "c": 8.297}, "sites": [["V", "1a", 0, 0, 0], ["V", "1d", 0.5, 0.5, 0.4977], ["Pd", "1a", 0, 0, 0.3369], ["Pd", "1a", 0, 0, 0.661], ["Pd", "1d", 0.5, 0.5, 0.8314], ["Pt", "1d", 0.5, 0.5, 0.1592]], "relaxed_in": "r²SCAN", "starting_structure": "a calculated one from the Open Quantum Materials Database"}, "ground_state": {"method": "r²SCAN", "program": "dft", "energy_above_hull_meV_per_atom": 11, "magnetic_order": "antiferromagnetic"}, "notes_on_the_results": {"notes": ["With 2% less and more volume (steps of 0.02 in ln V), and the shape and atoms relaxed, in the same magnetic order, the pressure changes by +4.01 and −3.61 GPa, which is a bulk modulus of 191 GPa. Each 1% of volume changes a by 0.37%, b by 0.27% and c by 0.35%.", "The integral of the spin density's size, which is 0.61 μB per atom, changes by −6.00% when squeezed and by +5.65% when stretched, so d ln m/d ln V is 2.91.", "The remaining notes are on the crystal's structure and ground state.", "In its magnetic order, a distortion strains the crystal by up to 0.2%, which is averaged out in the structure that is given."]}, "run_times": {"this_property": ["r²SCAN relaxation in a fixed cell, 9 runs (12 atoms, 486 k-points, spin-polarised): from 39 s (1 step) to 81 s (2 steps) on 16 vCPUs (AMD EPYC), summing to 8.7 min."]}}